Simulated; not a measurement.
{"formula": "La2CuAl7", "space_group": "P4mm", "property": "relaxed structure and formation energy", "method": {"name": "r²SCAN", "program": "dft", "known_error": "On alloys and other crystals with few anions or none in our tests, it missed measured formation enthalpies by 0.05 eV per atom and volumes by 1.5% on average. Its competing phases and elements may have used one too. Put on one zero, their energies agreed within 0.13 meV per atom in nine of ten, but about one magnetic run in fifty ended in another state."}, "notes": ["A learned potential took the relaxation's first steps, and DFT finished it. No distortion of lower symmetry was looked for, except any that an order of spins or orbitals brings, so the crystal may be unstable against one.", "The hull is built from a list of measured and predicted phases of these elements, in the same method. Most of those were relaxed by a learned potential and then loosely by DFT, which in a few left the potential's cell as it was.", "In our tests the cohesive energies of 22 transition metals missed by 0.4 eV per atom on average, and a compound carries its elements' errors in proportion.", "The states at the Fermi level are averaged over about 0.1 eV.", "A label such as La1 counts that element's sites, in the structure's order.", "The formation energy is relative to double hcp La, fcc Cu and fcc Al.", "Our list of phases has no other structure of this formula, so none was compared.", "The relaxed crystal is itself among the listed phases, one from the Materials Project."], "values": {"formation_energy_eV_per_atom": -0.457, "energy_above_hull_meV_per_atom": 0, "cohesive_energy_eV_per_atom": 4.15, "band_gap_eV": 0.0, "states_at_fermi_level_per_eV_per_atom": 0.27, "unenhanced_sommerfeld_coefficient_mJ_per_K2_per_mol_of_atoms": 0.63, "density_g_per_cm3": 4.33, "volume_Å3_per_atom": 20.34, "magnetic_order": "none", "dimensions_of_bonding": 3, "is_polar": true, "nearest_neighbours_Å": {"Cu–Al": 2.42, "Al–Al": 2.56, "La–Al": 3.23}, "neighbours": {"La1": "16 Al at 3.30 to 3.57 Å", "La2": "12 Al (4 at 3.23, 4 at 3.39 and 4 at 3.43 Å) and 4 Cu at 3.34 Å", "Cu": "5 Al (1 at 2.42 and 4 at 2.49 Å) and 4 La at 3.34 Å", "Al1": "1 Cu at 2.42 Å, 4 Al at 2.69 Å and 4 La at 3.23 Å", "Al2 and Al3": "5 Al at 2.56 to 2.67 Å and 4 La at 3.30 to 3.31 Å", "Al4": "2 Cu at 2.49 Å, 6 Al (2 at 2.67 and 4 at 3.05 Å) and 4 La (2 at 3.39 and 2 at 3.57 Å) [distorted cuboctahedron]", "Al5": "8 Al (2 at 2.64, 2 at 2.69 and 4 at 3.05 Å) and 4 La (2 at 3.43 and 2 at 3.56 Å) [distorted cuboctahedron]"}, "lowest_mixture_of_other_formulas": [{"formula": "LaAl3", "space_group": "P6_3/mmc", "share_of_atoms": 0.6, "formation_energy_eV_per_atom": -0.481, "structure_is_from": "the Materials Project"}, {"formula": "LaCu2Al5", "space_group": "Immm", "share_of_atoms": 0.4, "formation_energy_eV_per_atom": -0.417, "structure_is_from": "Alexandria"}], "energy_above_that_mixture_meV_per_atom": -2}, "structure": {"cell": {"a": 4.31, "c": 10.951}, "sites": [["La", "1a", 0, 0, 0], ["La", "1b", 0.5, 0.5, 0.4979], ["Cu", "1a", 0, 0, 0.3736], ["Al", "1a", 0, 0, 0.5945], ["Al", "1b", 0.5, 0.5, 0.115], ["Al", "1b", 0.5, 0.5, 0.8816], ["Al", "2c", 0.5, 0, 0.2594], ["Al", "2c", 0.5, 0, 0.7417]], "relaxed_in": "r²SCAN", "before_relaxation": {"source": "a calculated one from the Materials Project", "space_group": "P4mm", "cell": {"a": 4.322, "c": 10.88}, "sites": [["La", "1a", 0, 0, 0], ["La", "1b", 0.5, 0.5, 0.4962], ["Cu", "1a", 0, 0, 0.371], ["Al", "1a", 0, 0, 0.5935], ["Al", "1b", 0.5, 0.5, 0.1147], ["Al", "1b", 0.5, 0.5, 0.8802], ["Al", "2c", 0.5, 0, 0.2583], ["Al", "2c", 0.5, 0, 0.7408]]}}, "notes_on_the_results": {"notes": ["No lower state came from starting with parallel or opposed spins.", "It has no gap, as the valence and conduction bands overlap, by at least 0.52 eV."]}, "run_times": {"relaxation_and_ground_state": ["The learned potential PET-MAD, first guess at the structure, which DFT may not use (10 atoms): 10 s on 4 vCPUs (AMD EPYC).", "r²SCAN single point, 8 runs (10 atoms): from 10 s (192 k-points, light settings) to 30 s (64 k-points, spin-polarised) on 4 vCPUs (AMD EPYC), summing to 3.0 min.", "r²SCAN single point, 4 runs (20 atoms, spin-polarised, light settings): from 15 s (98 k-points) to 33 s (96 k-points) on 16 vCPUs (AMD EPYC), summing to 86 s.", "r²SCAN relaxation, 2 runs (10 atoms): 11 s (432 k-points, 4 steps) and 12 s (196 k-points, 6 steps) on 16 vCPUs (AMD EPYC).", "r²SCAN single point with band energies, 2 runs (10 atoms, 256 k-points): 18 s (bands at 121 k-points) and 19 s (bands at 356 k-points) on 16 vCPUs (AMD EPYC).", "r²SCAN single point with band energies, 2 runs (10 atoms, 256 k-points): 20 s (bands at 17 k-points) and 27 s (bands at 52 k-points) on 4 vCPUs (AMD EPYC).", "Together these used 55 vCPU-minutes."]}}